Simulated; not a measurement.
{"formula": "Y2RuGa", "space_group": "P4/mmm", "property": "orbital make-up of the electronic states", "method": {"name": "r²SCAN, with Löwdin's projections of the states", "program": "our DFT code", "known_error": "In our tests on 61 crystals, our DFT code and VASP agreed within 0.05 eV on a centre and 1 point on a share nine times in ten, but another choice of orbitals often changes a share by 10 to 60% of itself, and typically moves a centre by 0.1 eV, or by 0.3 for an early metal's d and 0.7 for a metal's p."}, "notes": ["Our DFT code projects the states on free atoms' orbitals, made orthogonal by Löwdin's method, and our own script averages over energy, so counts and shares are approximate.", "A shell's centre is the mean energy of the middle 80% of its filled states, over all its element's atoms, and its marks are the means around their 10% and 90% points. Its count includes its share of the bonds, so a formally empty shell has one too.", "Energies are from the Fermi level, and states are counted down to −12 eV, or −17 for Y 4d, Ga 4s and Ga 4p. A shell may have gaps between its marks, so its centre is a mean and needn't be a level. Weight in a distant band can pull a mark far out, and the centre too.", "Densities of states are of both spins, and are converged to about 5%, except beside narrow peaks and in dips. Those at the Fermi level are averaged over about 0.1 eV, so beside a steep edge they take in its tail.", "The rest of the states lies in shells that aren't named, such as most elements' outer s, or in no orbital, as between the atoms. Most metals' empty p shells aren't projected on, so their neighbours' counts and shares take in part of that weight.", "The d shell of Y is wide enough to take in part of the neighbours' states, so its weight in the filled states and at the Fermi level can be too high."], "caution": "The crystal's structure or ground state is in some doubt; see the notes after the results.", "structure": {"cell": {"a": 3.489, "c": 6.99}, "sites": [["Y", "2g", 0, 0, 0.2334], ["Ru", "1c", 0.5, 0.5, 0], ["Ga", "1d", 0.5, 0.5, 0.5]], "relaxed_in": "r²SCAN", "starting_structure": "a calculated one, made by putting other elements into a structure from the Materials Project or the Crystallography Open Database and relaxing it with the learned potential PET-OMat"}, "values": {"filled_shells": {"Y 4d": {"electrons_per_atom": 2.0, "centre_eV": -1.94, "lower_mark_eV": -4.6, "upper_mark_eV": -0.4}, "Ru 4d": {"electrons_per_atom": 7.4, "centre_eV": -1.74, "lower_mark_eV": -2.7, "upper_mark_eV": -0.9}, "Ga 4s": {"electrons_per_atom": 1.2, "centre_eV": -6.28, "lower_mark_eV": -7.6, "upper_mark_eV": -3.5}, "Ga 4p": {"electrons_per_atom": 2.2, "centre_eV": -1.88, "lower_mark_eV": -4.5, "upper_mark_eV": -0.4}}, "states_at_the_fermi_level_per_eV_per_atom": 0.47, "mean_states_per_eV_per_atom_in_ranges_from_the_fermi_level": {"−1.5 to 0 eV": 0.89, "−0.3 to 0 eV": 0.54, "0 to 0.3 eV": 0.41, "0 to 1.5 eV": 0.48}, "shares_at_the_fermi_level_percent": {"Y 4d": 48, "Ga 4p": 21, "Ru 4d": 18, "Ga 4s": 1, "the rest": 12}, "states_at_the_fermi_level_per_eV_per_atom_of_its_element": {"Y 4d": 0.45, "Ru 4d": 0.33, "Ga 4s": 0.02, "Ga 4p": 0.4}}, "ground_state": {"method": "r²SCAN", "program": "our DFT code", "energy_above_hull_meV_per_atom": 41, "magnetic_order": "none"}, "notes_on_the_results": {"notes": ["Within 1.5 eV of the Fermi level the density of states, per eV and atom and averaged over about 0.1 eV, is highest (2.28) at the lower end of that range. Within 1.5 eV of the Fermi level it is lowest (0.38) at +0.65 eV.", "The remaining notes are on the crystal's structure and ground state.", "Learned potentials relaxed some other structures of this formula and put them higher, and DFT didn't calculate them, so one may still be lower."]}, "run_times": {"this_property": ["Our DFT code, r²SCAN single point with density of states (4 atoms, 500 k-points, 3,610-point k-mesh for the density of states): 22 s on 4 vCPUs (AMD EPYC)."]}}